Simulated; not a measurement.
{"formula": "C10H8Br2Cl2N2Pt", "space_group": "P-1", "property": "electric field gradients and quadrupole couplings", "method": {"name": "r²SCAN+rVV10", "program": "dft", "known_error": "In our tests on 74 crystals, 83 quadrupole couplings of various elements lay typically 10% from the measured ones, and within 25% four times in five, though small ones can be far off."}, "notes": ["The gradients are for atoms at rest. Vzz is the tensor's principal value of largest size. A coupling is the size of eQVzz/h, for the isotope's tabulated quadrupole moment Q (Stone, IAEA, INDC(NDS)-0833, 2021). A site's number counts its element's sites in the structure's order.", "Spin–orbit coupling is left out, which can move the gradients at and beside Pt. In our tests it moved some heavy elements' by next to nothing, and Bi's in Bi₂Se₃ by over half.", "Our tests had no ²H, and no ¹⁴N in a molecule. Where water or a CH₃, NH₃ or NH₄ group turns, a measured coupling is an average, and can be far smaller.", "The remaining notes are on the crystal's structure and ground state.", "In a crystal of molecules, the gap in r²SCAN+rVV10 was typically 35 to 45% narrower than by G₀W₀ in our tests.", "With spin–orbit coupling a gap in r²SCAN+rVV10 is usually too narrow, so it needn't be nearer the real one than the gap without."], "caution": "Some of these results are doubtful; see the notes after them.", "structure": {"cell": {"a": 3.879, "b": 12.269, "c": 13.59, "alpha": 89.67, "beta": 83.85, "gamma": 83.33}, "sites": [["N", "2i", 0.0381, 0.9564, 0.1415], ["N", "2i", 0.3507, 0.5338, 0.6441], ["H", "2i", 0.0429, 0.5938, 0.9204], ["H", "2i", 0.0491, 0.6768, 0.612], ["H", "2i", 0.0979, 0.8743, 0.4146], ["H", "2i", 0.1277, 0.2483, 0.7024], ["H", "2i", 0.1559, 0.2783, 0.2107], ["H", "2i", 0.1624, 0.1895, 0.8781], ["H", "2i", 0.2426, 0.0989, 0.1721], ["H", "2i", 0.3629, 0.6074, 0.312], ["Pt", "1a", 0, 0, 0], ["Pt", "1h", 0.5, 0.5, 0.5], ["C", "2i", 0.021, 0.6483, 0.7699], ["C", "2i", 0.0414, 0.171, 0.7277], ["C", "2i", 0.0634, 0.1394, 0.8249], ["C", "2i", 0.0812, 0.8976, 0.3381], ["C", "2i", 0.1301, 0.5771, 0.843], ["C", "2i", 0.133, 0.6248, 0.6714], ["C", "2i", 0.1593, 0.024, 0.2037], ["C", "2i", 0.1784, 0.9968, 0.302], ["C", "2i", 0.3526, 0.4838, 0.8131], ["C", "2i", 0.4622, 0.4642, 0.7138], ["Br", "2i", 0.3243, 0.1011, 0.3854], ["Br", "2i", 0.4897, 0.6214, 0.0946], ["Cl", "2i", 0.2616, 0.8278, 0.9482], ["Cl", "2i", 0.3934, 0.3204, 0.5273]], "relaxed_in": "r²SCAN+rVV10", "starting_structure": "a measured one from the Crystallography Open Database"}, "values": {"sites": {"N1": {"Vzz_1e21_V_per_m2": -3.71, "asymmetry": 0.06, "isotope": "14N", "quadrupole_coupling_size_MHz": 1.84, "highest_NQR_line_MHz": 1.4}, "N2": {"Vzz_1e21_V_per_m2": -3.7, "asymmetry": 0.06, "isotope": "14N", "quadrupole_coupling_size_MHz": 1.83, "highest_NQR_line_MHz": 1.4}, "H1": {"Vzz_1e21_V_per_m2": 2.81, "asymmetry": 0.05, "isotope": "2H", "quadrupole_coupling_size_MHz": 0.194, "highest_NQR_line_MHz": 0.148}, "H2": {"Vzz_1e21_V_per_m2": 2.75, "asymmetry": 0.09, "isotope": "2H", "quadrupole_coupling_size_MHz": 0.19, "highest_NQR_line_MHz": 0.147}, "H3": {"Vzz_1e21_V_per_m2": 2.8, "asymmetry": 0.05, "isotope": "2H", "quadrupole_coupling_size_MHz": 0.194, "highest_NQR_line_MHz": 0.148}, "H4": {"Vzz_1e21_V_per_m2": 2.82, "asymmetry": 0.05, "isotope": "2H", "quadrupole_coupling_size_MHz": 0.195, "highest_NQR_line_MHz": 0.148}, "H5": {"Vzz_1e21_V_per_m2": 2.87, "asymmetry": 0.05, "isotope": "2H", "quadrupole_coupling_size_MHz": 0.198, "highest_NQR_line_MHz": 0.151}, "H6": {"Vzz_1e21_V_per_m2": 2.79, "asymmetry": 0.08, "isotope": "2H", "quadrupole_coupling_size_MHz": 0.192, "highest_NQR_line_MHz": 0.148}, "H7": {"Vzz_1e21_V_per_m2": 2.76, "asymmetry": 0.1, "isotope": "2H", "quadrupole_coupling_size_MHz": 0.191, "highest_NQR_line_MHz": 0.148}, "H8": {"Vzz_1e21_V_per_m2": 2.8, "asymmetry": 0.09, "isotope": "2H", "quadrupole_coupling_size_MHz": 0.194, "highest_NQR_line_MHz": 0.15}, "Pt1": {"Vzz_1e21_V_per_m2": null}, "Pt2": {"Vzz_1e21_V_per_m2": null}, "C1": {"Vzz_1e21_V_per_m2": 3.13, "asymmetry": 0.08}, "C2": {"Vzz_1e21_V_per_m2": 3.03, "asymmetry": 0.08}, "C3": {"Vzz_1e21_V_per_m2": -3.04, "asymmetry": 0.81}, "C4": {"Vzz_1e21_V_per_m2": 3.51, "asymmetry": 0.2}, "C5": {"Vzz_1e21_V_per_m2": 3.52, "asymmetry": 0.19}, "C6": {"Vzz_1e21_V_per_m2": -3.3, "asymmetry": 0.79}, "C7": {"Vzz_1e21_V_per_m2": -2.84, "asymmetry": 0.77}, "C8": {"Vzz_1e21_V_per_m2": -3.15, "asymmetry": 0.47}, "C9": {"Vzz_1e21_V_per_m2": -3.12, "asymmetry": 0.43}, "C10": {"Vzz_1e21_V_per_m2": -2.58, "asymmetry": 0.79}, "Br1": {"Vzz_1e21_V_per_m2": 77.6, "asymmetry": 0.06, "isotope": "79Br", "quadrupole_coupling_size_MHz": 580, "highest_NQR_line_MHz": 290}, "Br2": {"Vzz_1e21_V_per_m2": 77.7, "asymmetry": 0.09, "isotope": "79Br", "quadrupole_coupling_size_MHz": 580, "highest_NQR_line_MHz": 290}, "Cl1": {"Vzz_1e21_V_per_m2": 21.0, "asymmetry": 0.07, "Vzz_axis": "towards a neighbouring Pt", "isotope": "35Cl", "quadrupole_coupling_size_MHz": 41.4, "highest_NQR_line_MHz": 20.7}, "Cl2": {"Vzz_1e21_V_per_m2": 21.1, "asymmetry": 0.02, "Vzz_axis": "towards a neighbouring Pt", "isotope": "35Cl", "quadrupole_coupling_size_MHz": 41.8, "highest_NQR_line_MHz": 20.9}}}, "ground_state": {"method": "r²SCAN+rVV10", "program": "dft", "energy_above_hull_meV_per_atom": 288, "magnetic_order": "none"}, "notes_on_the_results": {"notes": ["In 10²¹ V/m², Vzz comes out as +8.39 (asymmetry 0.71) at Pt1 and +7.23 (asymmetry 0.62) at Pt2. That isn't given as a value, since it's what is left of large parts that cancel, on which our codes have disagreed.", "By Löwdin's projections, Cl1's p orbital along the axis of Vzz holds 1.61 electrons, and the two across it 1.95 each on average; Cl2's p orbital along the axis of Vzz holds 1.61 electrons, and the two across it 1.95 each on average. These counts move charge from anions to cations, so they compare only between sites with like neighbours, and to about 0.03 electron. In our tests such counts followed large changes of a gradient, but not always those of about 10%.", "Where the asymmetry is near 1, Vzz's sign and axis say little."]}, "run_times": {"this_property": ["r²SCAN+rVV10 single point with electric field gradients (50 atoms, 64 k-points): 18 s on 16 vCPUs (AMD EPYC).", "r²SCAN+rVV10 single point (50 atoms, 64 k-points): 77 s on 16 vCPUs (Intel Xeon).", "Together these used 25 vCPU-minutes."]}}